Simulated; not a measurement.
{"formula": "ZrV2O7", "space_group": "Pa-3", "property": "band gap under pressure", "method": {"name": "r²SCAN, from cells of slightly less and more volume with the shape and atoms relaxed, at 0 K", "program": "dft", "known_error": "In our tests of r²SCAN on nine mostly stiff crystals without moments, the gap's dE/d ln V was on average 1.0 eV from the measured one and its dE/dP 7 meV per GPa, though a soft crystal's error per GPa can be many times that."}, "notes": ["The remaining notes are on the crystal's structure and ground state.", "In our tests on thirteen oxides of pentavalent V, the gap in r²SCAN was from 13% narrower than the measured one to 30% wider, and more often wider."], "values": {"gap_slope_with_pressure_meV_per_GPa": 24.9, "gap_slope_with_log_volume_eV": -1.91, "least_direct_gap_slope_with_log_volume_eV": -1.53, "hydrostatic_bulk_modulus_GPa": 76.6}, "measured": ["Measured: bulk modulus 17 GPa (high-pressure synchrotron X-ray powder diffraction)."], "structure": {"cell": {"a": 8.914}, "sites": [["Zr", "4a", 0, 0, 0], ["V", "8c", 0.3858, 0.3858, 0.3858], ["O", "4b", 0.5, 0.5, 0.5], ["O", "24d", 0.0635, 0.7051, 0.4082]], "relaxed_in": "r²SCAN", "starting_structure": "a calculated one from the Materials Project"}, "ground_state": {"method": "r²SCAN", "program": "dft", "energy_above_hull_meV_per_atom": 0, "band_gap_eV": 2.98, "magnetic_order": "none"}, "notes_on_the_results": {"notes": ["With 2% less and more volume (steps of 0.02 in ln V), and the shape and atoms relaxed, the pressure changes by +1.43 and −1.63 GPa, which is a bulk modulus of 76.6 GPa.", "The r²SCAN gap changes by +37 meV when squeezed and by −40 meV when stretched, so dE/d ln V is −1.91 eV and dE/dP is 24.9 meV per GPa.", "The least direct gap changes by +30 meV when squeezed and by −32 meV when stretched, so its dE/d ln V is −1.53 eV and its dE/dP is 20.0 meV per GPa."]}, "run_times": {"this_property": ["r²SCAN relaxation in a fixed cell, 3 runs (40 atoms, 54 k-points): from 13 s (1 step) to 91 s (5 steps) on 16 vCPUs (AMD EPYC), summing to 2.4 min.", "r²SCAN single point with band energies, 3 runs (40 atoms, 3×3×3 k-mesh, bands at 8 k-points): 6 to 22 s each on 16 vCPUs, summing to 35 s.", "Together these used 47 vCPU-minutes."]}}